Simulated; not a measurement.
{"material": "amorphous Ta₀.₆La₀.₄O₂.₁ on Si", "family": "amorphous insulators on silicon, germanium and other cubic channels", "design": {"channel": "Si", "host": "Ta", "guest": "La", "share": 0.4, "nitrogen": 0}, "what": "one cell of amorphous Ta₀.₆La₀.₄O₂.₁", "formula": "La12Ta18O63", "method": "Quenched from the melt with the learned potential PET-MAD, which also gave the vibrations, and relaxed with its cell in r²SCAN (our DFT code). The gap with vibrations is from one snapshot, so its difference from the gap at rest is noisy. A gap is at Γ. It passes over one filled level for every 20 anions, and up to as many empty ones that are spread over fewer than ten atoms. The optical permittivity is from r²SCAN in VASP.", "check_against_measurements": {"summary": "This method failed its check, against internal photoemission from one group on 12 channels and photoemission from seven groups on silicon. Between channels, a change in the insulator's conduction edge over the channel's valence edge was 0.68 eV off (root mean square), where 0.5 was allowed and predicting no change gives 0.70. A change of insulator was 0.69 eV off for electrons, against 0.64, and 0.87 for holes, against 0.92. Without silica, both were about twice as far off as predicting no change. Against internal photoemission, the conduction edges of insulators other than silica lay 0.5 eV too low on silicon, on average, and 0.5 eV too high on germanium. Barriers for holes were 0.7 eV too high on average, and Al₂O₃'s and HfO₂'s on silicon 0.9 to 2.3 eV too high. Nine of the alloy channels weren't compared, SiGe among them. The channel's gap, which the barrier for electrons subtracts, is unchecked, as are the density, the permittivity and the bonds.", "properties": {}}, "caveats": ["By our own rule, a cell is partly crystallised if its cations' strongest Bragg peak is over half a perfect crystal's. Glassy ones have 0.15 to 0.4 of it, and some lie between.", "The hybrid's gaps of these glasses can miss those of real films by about 2 eV either way. Silica's is 9.9 eV against a measured 8.9 (Afanas'ev and Stesmans, 2000)."], "quench_ps": 14.4, "partly_crystallised": false, "density_g_cm3": 7.114, "optical_permittivity_zz": 4.147, "gap_ev": {"r2scan": 3.983, "hse06": 5.039, "dielectric_dependent_pbe0": 5.725, "dielectric_dependent_pbe0_with_vibrations": 5.383}, "cations": {"La": {"anions_around": 7.5, "median_bond_angstrom": 2.504}, "Ta": {"anions_around": 5.611, "median_bond_angstrom": 1.958}}, "largest_force_left_ev_angstrom": 0.021, "structure_from_learned_potential": {"lattice_angstrom": [[11.111, 0.0, 0.0], [0.0, 11.111, 0.0], [0.0, 0.0, 11.111]], "sites_fractional": [["La", 0.7935, 0.9551, 0.0175], ["O", 0.4944, 0.645, 0.0115], ["Ta", 0.1533, 0.0398, 0.5702], ["La", 0.151, 0.2188, 0.3395], ["O", 0.1725, 0.0446, 0.9255], ["La", 0.4828, 0.071, 0.4896], ["Ta", 0.6729, 0.9658, 0.722], ["Ta", 0.918, 0.1889, 0.7702], ["O", 0.7876, 0.1289, 0.2942], ["La", 0.5405, 0.4101, 0.4361], ["O", 0.8186, 0.3508, 0.4235], ["O", 0.2908, 0.859, 0.2814], ["Ta", 0.6722, 0.6337, 0.6236], ["O", 0.0208, 0.0733, 0.6947], ["O", 0.6349, 0.4682, 0.624], ["O", 0.3722, 0.8976, 0.0531], ["O", 0.1988, 0.0819, 0.1758], ["Ta", 0.635, 0.1648, 0.2194], ["O", 0.012, 0.233, 0.1773], ["O", 0.3317, 0.4419, 0.9723], ["Ta", 0.8133, 0.1745, 0.4619], ["O", 0.204, 0.6123, 0.192], ["La", 0.9546, 0.4499, 0.5872], ["O", 0.677, 0.5282, 0.9104], ["O", 0.2781, 0.3581, 0.1904], ["O", 0.6415, 0.7173, 0.2123], ["O", 0.5168, 0.0194, 0.6929], ["O", 0.9735, 0.1279, 0.4483], ["Ta", 0.2932, 0.3351, 0.5908], ["Ta", 0.7172, 0.3721, 0.9757], ["O", 0.7203, 0.8226, 0.6445], ["La", 0.4837, 0.4804, 0.7964], ["O", 0.6048, 0.8903, 0.3999], ["Ta", 0.09, 0.8901, 0.9359], ["O", 0.6349, 0.0451, 0.1057], ["O", 0.2136, 0.6292, 0.4281], ["Ta", 0.341, 0.989, 0.1872], ["Ta", 0.399, 0.3114, 0.0747], ["O", 0.7982, 0.0598, 0.7928], ["Ta", 0.242, 0.6212, 0.6267], ["O", 0.6791, 0.4882, 0.1423], ["O", 0.4155, 0.5447, 0.32], ["O", 0.1587, 0.2845, 0.9794], ["O", 0.2699, 0.5711, 0.793], ["O", 0.3085, 0.3546, 0.4162], ["O", 0.0836, 0.4282, 0.3453], ["O", 0.0313, 0.3403, 0.7828], ["O", 0.1603, 0.4563, 0.6041], ["O", 0.3408, 0.7515, 0.5901], ["O", 0.8741, 0.7511, 0.4227], ["Ta", 0.7314, 0.7997, 0.3354], ["La", 0.2874, 0.6649, 0.0041], ["O", 0.1653, 0.2224, 0.568], ["O", 0.0088, 0.9792, 0.0712], ["Ta", 0.6507, 0.6288, 0.0614], ["O", 0.4476, 0.2612, 0.5845], ["O", 0.3799, 0.1527, 0.0331], ["O", 0.9564, 0.8636, 0.8443], ["O", 0.6124, 0.2109, 0.3995], ["O", 0.9437, 0.1619, 0.9444], ["O", 0.3827, 0.499, 0.5907], ["O", 0.7402, 0.2665, 0.1147], ["La", 0.4277, 0.7347, 0.405], ["O", 0.2668, 0.0015, 0.679], ["O", 0.5174, 0.3004, 0.1991], ["O", 0.8811, 0.4608, 0.0198], ["O", 0.2964, 0.3291, 0.769], ["O", 0.6314, 0.9116, 0.8745], ["O", 0.5467, 0.3352, 0.9621], ["O", 0.8176, 0.8838, 0.2252], ["O", 0.8401, 0.612, 0.6558], ["O", 0.4685, 0.0678, 0.2656], ["La", 0.938, 0.8116, 0.6307], ["Ta", 0.2451, 0.4981, 0.3082], ["O", 0.8091, 0.7085, 0.0112], ["O", 0.9533, 0.6044, 0.1995], ["O", 0.8616, 0.258, 0.6253], ["Ta", 0.9551, 0.6158, 0.036], ["O", 0.6272, 0.6514, 0.458], ["Ta", 0.0756, 0.144, 0.0481], ["La", 0.889, 0.3946, 0.2341], ["O", 0.5542, 0.6656, 0.7342], ["La", 0.0758, 0.7659, 0.3165], ["O", 0.0716, 0.7564, 0.0497], ["O", 0.0913, 0.5431, 0.9447], ["O", 0.2647, 0.0612, 0.4371], ["O", 0.2287, 0.8209, 0.8686], ["La", 0.3786, 0.9946, 0.8609], ["O", 0.7272, 0.0613, 0.5598], ["O", 0.7799, 0.2965, 0.8451], ["O", 0.086, 0.8969, 0.5006], ["Ta", 0.1721, 0.4058, 0.8645], ["O", 0.0807, 0.6682, 0.6388]]}, "structure_after_r2scan": {"lattice_angstrom": [[10.863, -0.057, 0.22], [-0.057, 11.54, -0.325], [0.22, -0.325, 11.06]], "sites_fractional": [["La", 0.7846, 0.9542, 0.0069], ["O", 0.4957, 0.6336, 0.0056], ["Ta", 0.1551, 0.0464, 0.5572], ["La", 0.1457, 0.2282, 0.3381], ["O", 0.1666, 0.0375, 0.925], ["La", 0.4854, 0.0807, 0.4965], ["Ta", 0.671, 0.9598, 0.7107], ["Ta", 0.9161, 0.182, 0.7714], ["O", 0.7798, 0.1146, 0.2842], ["La", 0.5332, 0.4097, 0.4272], ["O", 0.8383, 0.3307, 0.4247], ["O", 0.2832, 0.85, 0.2865], ["Ta", 0.6871, 0.6339, 0.6081], ["O", 0.0261, 0.0713, 0.6884], ["O", 0.6544, 0.4722, 0.6018], ["O", 0.3702, 0.9205, 0.0698], ["O", 0.2007, 0.0894, 0.1731], ["Ta", 0.6306, 0.1678, 0.2152], ["O", 0.0022, 0.2322, 0.1825], ["O", 0.3191, 0.4403, 0.9763], ["Ta", 0.8134, 0.1631, 0.4522], ["O", 0.1976, 0.6043, 0.1961], ["La", 0.9485, 0.4275, 0.5922], ["O", 0.6903, 0.5171, 0.9131], ["O", 0.2627, 0.3606, 0.1923], ["O", 0.6282, 0.7146, 0.2152], ["O", 0.5162, 0.023, 0.693], ["O", 0.9756, 0.1131, 0.4384], ["Ta", 0.2856, 0.3459, 0.5921], ["Ta", 0.7203, 0.3719, 0.9857], ["O", 0.7278, 0.8184, 0.6337], ["La", 0.4974, 0.4847, 0.794], ["O", 0.5892, 0.8869, 0.4059], ["Ta", 0.0918, 0.8855, 0.9457], ["O", 0.6318, 0.0684, 0.0787], ["O", 0.2121, 0.6281, 0.4394], ["Ta", 0.3299, 0.9911, 0.2176], ["Ta", 0.3942, 0.3166, 0.0725], ["O", 0.799, 0.0473, 0.7808], ["Ta", 0.2566, 0.6282, 0.642], ["O", 0.6727, 0.4914, 0.1483], ["O", 0.4129, 0.5397, 0.3134], ["O", 0.1441, 0.2757, 0.9848], ["O", 0.3083, 0.5953, 0.799], ["O", 0.2986, 0.3657, 0.4177], ["O", 0.0718, 0.4341, 0.3615], ["O", 0.0258, 0.3222, 0.7893], ["O", 0.1564, 0.468, 0.6326], ["O", 0.3649, 0.7445, 0.5945], ["O", 0.8751, 0.7739, 0.4109], ["Ta", 0.7234, 0.8054, 0.3338], ["La", 0.2867, 0.6646, 0.0037], ["O", 0.1611, 0.2283, 0.5602], ["O", 0.0043, 0.9758, 0.0818], ["Ta", 0.65, 0.6222, 0.065], ["O", 0.4401, 0.271, 0.5787], ["O", 0.374, 0.1733, 0.0046], ["O", 0.9594, 0.8633, 0.8506], ["O", 0.6151, 0.2186, 0.4], ["O", 0.9356, 0.1417, 0.9463], ["O", 0.389, 0.4966, 0.5916], ["O", 0.7384, 0.2799, 0.1289], ["La", 0.427, 0.7306, 0.3979], ["O", 0.2793, 0.0216, 0.6545], ["O", 0.5025, 0.2918, 0.2042], ["O", 0.8876, 0.456, 0.0248], ["O", 0.2928, 0.335, 0.7696], ["O", 0.6209, 0.9098, 0.8621], ["O", 0.5456, 0.348, 0.9706], ["O", 0.7899, 0.8849, 0.211], ["O", 0.8606, 0.614, 0.6256], ["O", 0.4778, 0.0637, 0.2674], ["La", 0.953, 0.8128, 0.6332], ["Ta", 0.2387, 0.5007, 0.313], ["O", 0.8108, 0.6966, 0.0114], ["O", 0.9458, 0.6078, 0.2046], ["O", 0.8575, 0.2386, 0.6272], ["Ta", 0.9564, 0.6125, 0.04], ["O", 0.6334, 0.6558, 0.4481], ["Ta", 0.0658, 0.1353, 0.053], ["La", 0.8907, 0.4039, 0.24], ["O", 0.581, 0.6574, 0.7391], ["La", 0.0772, 0.7627, 0.3142], ["O", 0.0705, 0.7532, 0.0548], ["O", 0.0954, 0.5411, 0.9389], ["O", 0.2647, 0.0657, 0.4084], ["O", 0.2416, 0.8247, 0.8815], ["La", 0.3815, 0.9952, 0.8672], ["O", 0.7192, 0.0566, 0.5472], ["O", 0.7772, 0.2806, 0.8552], ["O", 0.0977, 0.8978, 0.4985], ["Ta", 0.1667, 0.3913, 0.8797], ["O", 0.1076, 0.6992, 0.6799]]}, "run_times": ["r²SCAN and HSE06 on the channel's crystal in our DFT code (8 atoms): 26 s on 16 vCPUs (Intel Xeon).", "melt, quench and vibrations of the glass with PET-MAD, 6 runs (93 atoms): 1,301 to 1,402 s each on 4 vCPUs (AMD EPYC).", "r²SCAN relaxation of the glass in our DFT code, 6 runs (93 atoms): 274 to 782 s each on 16 vCPUs (AMD EPYC, Intel Xeon).", "levels of the glass in our DFT code, once with HSE06 and twice with dielectric-dependent PBE0, 6 runs (93 atoms): 253 to 1,895 s each on 16 vCPUs (AMD EPYC, Intel Xeon).", "melt and quench of the insulator on the channel with PET-MAD, 10 runs (209 atoms): 446 to 1,319 s each on 16 vCPUs (AMD EPYC, Intel Xeon).", "r²SCAN relaxation of the stack in our DFT code, 10 runs (209 atoms): 156 to 554 s each on 16 vCPUs (AMD EPYC, Intel Xeon)."]}